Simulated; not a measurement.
{"material": "Ni(111) on N-ended MoN(11−20) (δ-MoN structure)", "family": "metal films on conducting carbides and nitrides", "design": {"metal": "Ni(111)", "substrate": "MoN(11-20):N"}, "interface": "Ni(111) on N-ended MoN(11−20) (δ-MoN structure)", "metal_structure": "fcc", "model": "A clean film on a clean face, at 0 K. It is strained to a common cell with at least six of its atoms to a layer, and never to a smaller one or a multiple of that, even where the two lattices match, so it usually meets the face at many different sites. The work of adhesion is the work to part them, or twice the metal's surface energy if that is less. The contact angle follows from it by the Young–Dupré equation.", "method": "r²SCAN+rVV10 with PAW at 450 eV, in the DFT code. The learned potential PET-MAD searched for the face's reconstruction and the film's placing, and DFT relaxed the lowest that it found, with the ceramic's lower half held and the film's outer layers rigid. There is no dipole correction. Each material's crystal and surface energy, and an insulator's band edges, were calculated once beforehand, and aren't among this design's timed runs.", "check_against_measurements": {"summary": "The work of adhesion was compared with published wetting, mostly read at second hand (Samsonov 1980, Xiao 1996, Nicholas 1998, Frage 2002, and others). Nearly all is of liquid drops, whose works were divided by 0.78, the median ratio of the liquids' measured tensions to the calculated surface energies. Only six pairs on these crystals were scored, too few for a verdict. Changes between Ag, Cu, Co and Ni on TiN were 0.89 J/m² off, against 1.68 for predicting none. The one change of substrate was 2.7 J/m² off, against a single doubtful angle for Co on ZrN, so the least change is supported only for a change of metal. On TiN and TiC, Ag, Cu, Co and Sn came out 0.5 to 1.2 J/m² too high. Pairs that reacted in the laboratory or were disputed were left out, though some are allowed here, such as Co on TiC. The angle was not scored, and the height is unchecked. Those six are all on the rock salt structure. Two that were found later, Cu on Mo₂C and Ag on Ti₂SnC, were missed by 0.1 and 0.2 J/m². The second was calculated to wet fully, so its value is just twice silver's surface energy. The other structures are unchecked, as are films of Sb, Bi and compounds.", "properties": {"work of adhesion": {"bar": "missed, with an error in a change of 1.30 J/m² where at most 0.45 was allowed, on 4 independent changes where 8 were needed", "least_change_taken_as_resolved": "1.5 J/m²"}}}, "warnings": ["This face's ending names its highest atoms, or an ionic crystal's highest cation, which needn't make up its whole outer plane.", "The pair was screened for reactions by a potential with no spin, which can miss this metal's."], "work_of_adhesion_J_per_m2": 2.39, "work_to_part_J_per_m2": 2.39, "work_to_part_before_sides_relax_J_per_m2": 3.47, "work_to_part_by_PET_MAD_J_per_m2": 2.19, "given_back_as_sides_relax_J_per_m2": {"film": 0.48, "ceramic": 0.6}, "contact_angle_degrees": 92, "metal_surface_energy_J_per_m2": 2.47, "ceramic_surface_energy_mean_of_both_faces_J_per_m2": 2.89, "first_layer_above_highest_ceramic_atom_angstrom": 0.94, "first_layer_to_nearest_ceramic_atom": {"Ni–Mo": {"least_angstrom": 2.5, "mean_angstrom": 2.77, "film_atoms": 21, "film_atoms_near_the_least": 13, "near_means_within_angstrom": 0.35}, "Ni–N": {"least_angstrom": 1.81, "mean_angstrom": 2.0, "film_atoms": 21, "film_atoms_near_the_least": 19, "near_means_within_angstrom": 0.35}}, "in_the_top_angstrom_of_a_cell_of_the_bare_face": "2 N", "area_angstrom2": 111.6, "film_principal_strains": [0.0191, 0.0024], "angle_as_laid_between_film_shortest_in_plane_bond_and_face_shortest_repeat_degrees": 11.1, "k_mesh": [3, 3, 1], "crystals": ["MoN is indexed in P63mc, with a = 5.723 Å, c = 5.630 Å, as DFT relaxed it. It started from the Crystallography Open Database's entry 1532798, which PET-MAD relaxed first."], "structure_relaxed_by_PET_MAD": {"cell_angstrom": [[0.0, 11.26, 0.0], [-9.913, 5.63, 0.0], [0.0, 0.0, 26.23]], "elements": ["Mo", "Mo", "Mo", "Mo", "N", "N", "N", "N", "N", "N", "N", "N", "Mo", "Mo", "Mo", "Mo", "Mo", "Mo", "N", "N", "N", "N", "N", "N", "Mo", "Mo", "Mo", "Mo", "N", "N", "Mo", "Mo", "Mo", "Mo", "Mo", "Mo", "N", "N", "N", "N", "N", "N", "N", "N", "Mo", "Mo", "Mo", "Mo", "N", "N", "N", "N", "N", "N", "Mo", "Mo", "Mo", "Mo", "Mo", "Mo", "Mo", "Mo", "N", "N", "Mo", "Mo", "Mo", "Mo", "N", "N", "N", "N", "N", "N", "N", "N", "Mo", "Mo", "Mo", "Mo", "N", "N", "N", "N", "Mo", "Mo", "N", "N", "Mo", "Mo", "Mo", "Mo", "Mo", "Mo", "N", "N", "Ni", "Ni", "Ni", "Ni", "Ni", "Ni", "Ni", "Ni", "Ni", "Ni", "Ni", "Ni", "Ni", "Ni", "Ni", "Ni", "Ni", "Ni", "Ni", "Ni", "Ni", "Ni", "Ni", "Ni", "Ni", "Ni", "Ni", "Ni", "Ni", "Ni", "Ni", "Ni", "Ni", "Ni", "Ni", "Ni", "Ni", "Ni", "Ni", "Ni", "Ni", "Ni", "Ni", "Ni", "Ni", "Ni", "Ni", "Ni", "Ni", "Ni", "Ni", "Ni", "Ni", "Ni", "Ni", "Ni", "Ni", "Ni", "Ni", "Ni", "Ni", "Ni", "Ni", "Ni", "Ni", "Ni", "Ni", "Ni", "Ni", "Ni", "Ni", "Ni", "Ni", "Ni", "Ni", "Ni", "Ni", "Ni", "Ni", "Ni", "Ni", "Ni", "Ni", "Ni"], "positions_angstrom": [[-7.546, 14.015, 12.468], [-7.456, 8.354, 12.549], [-2.37, 11.204, 12.505], [-2.471, 5.554, 12.443], [-4.062, 4.203, 12.538], [-3.953, 9.96, 12.514], [-5.916, 12.774, 12.542], [-5.82, 7.095, 12.482], [-2.486, 1.466, 13.782], [-1.991, 6.945, 13.708], [-8.131, 15.475, 13.682], [-6.575, 9.737, 13.719], [-7.344, 11.256, 12.534], [-7.46, 5.707, 12.498], [-2.506, 2.87, 12.418], [-2.505, 8.461, 12.461], [-4.851, 2.815, 11.162], [-4.823, 8.476, 11.154], [-6.635, 4.135, 11.183], [-6.614, 9.746, 11.13], [-3.284, 12.568, 11.158], [-3.298, 6.951, 11.141], [-9.014, 12.682, 12.28], [-9.119, 7.077, 12.487], [-9.874, 11.299, 11.153], [-9.92, 5.638, 11.172], [-0.007, 2.814, 11.184], [-0.048, 8.506, 11.127], [-0.893, 4.27, 12.341], [-0.89, 9.786, 12.523], [-5.081, 11.279, 11.19], [-5.079, 5.634, 11.224], [-2.57, 2.818, 9.719], [-2.569, 8.456, 9.736], [-7.333, 11.26, 9.758], [-7.346, 5.644, 9.757], [-9.124, 15.53, 9.743], [-9.126, 9.88, 9.77], [-0.779, 1.452, 9.758], [-0.791, 7.069, 9.744], [-5.802, 12.711, 9.727], [-5.784, 7.087, 9.741], [-4.127, 4.272, 9.723], [-4.112, 9.93, 9.729], [-2.41, 11.269, 9.601], [-2.41, 5.639, 9.601], [-7.503, 14.084, 9.601], [-7.503, 8.454, 9.601], [-1.652, 4.091, 8.288], [-1.652, 9.72, 8.288], [-8.261, 12.536, 8.288], [-8.261, 6.906, 8.288], [-3.305, 12.714, 8.288], [-3.305, 7.084, 8.288], [-9.777, 14.084, 8.288], [-9.777, 8.454, 8.288], [-4.957, 5.61, 8.288], [-4.957, 11.239, 8.288], [-4.957, 14.054, 8.288], [-4.957, 8.424, 8.288], [-0.136, 11.269, 8.288], [-0.136, 5.639, 8.288], [-6.608, 4.269, 8.288], [-6.608, 9.899, 8.288], [-7.465, 14.074, 6.882], [-7.465, 8.444, 6.882], [-2.449, 11.259, 6.88], [-2.449, 5.629, 6.88], [-4.073, 4.258, 6.889], [-4.073, 9.887, 6.889], [-5.841, 12.702, 6.888], [-5.841, 7.072, 6.888], [-0.862, 1.497, 6.86], [-0.862, 7.127, 6.86], [-9.052, 15.571, 6.861], [-9.052, 9.941, 6.861], [-7.399, 11.273, 6.649], [-7.399, 5.643, 6.649], [-2.515, 2.829, 6.65], [-2.515, 8.459, 6.65], [-6.488, 4.157, 5.532], [-6.488, 9.786, 5.532], [-8.37, 12.6, 5.5], [-8.37, 6.97, 5.5], [-4.842, 2.771, 5.676], [-4.842, 8.401, 5.676], [-3.426, 12.601, 5.532], [-3.426, 6.971, 5.532], [-0.164, 5.536, 5.665], [-0.164, 11.166, 5.665], [-9.75, 8.351, 5.664], [-9.75, 13.98, 5.664], [-5.072, 11.216, 5.676], [-5.072, 5.586, 5.676], [-1.544, 4.157, 5.5], [-1.544, 9.787, 5.5], [-3.198, 18.939, 14.847], [-2.477, 16.583, 14.908], [-1.939, 14.183, 14.903], [-1.492, 11.693, 14.892], [-1.086, 20.651, 14.49], [-0.596, 18.198, 14.815], [-5.492, 19.829, 14.782], [-5.072, 17.567, 14.033], [-4.333, 15.112, 14.422], [-3.958, 12.551, 14.821], [-3.596, 21.332, 14.5], [-7.949, 20.652, 14.841], [-7.289, 18.192, 14.844], [-6.65, 15.745, 14.731], [-6.181, 13.284, 14.491], [-5.875, 22.227, 14.875], [-0.224, 15.712, 14.087], [0.371, 13.228, 14.3], [-9.103, 16.542, 14.827], [-8.662, 25.396, 14.846], [-8.264, 23.052, 14.841], [-2.535, 20.356, 16.676], [-2.091, 17.945, 16.822], [-1.609, 15.511, 16.796], [-1.122, 13.064, 16.812], [-0.638, 10.636, 16.768], [-0.188, 19.536, 16.755], [-4.883, 21.125, 16.762], [-4.507, 18.709, 16.742], [-4.019, 16.325, 16.683], [-3.506, 13.932, 16.752], [-3.038, 11.453, 16.764], [-7.314, 21.937, 16.806], [-6.844, 19.538, 16.798], [-6.314, 17.11, 16.732], [-5.809, 14.671, 16.66], [-5.38, 23.56, 16.75], [0.253, 17.071, 16.748], [-9.268, 20.302, 16.678], [-8.721, 17.936, 16.74], [-8.167, 15.501, 16.81], [-7.697, 24.347, 16.762], [-2.075, 21.674, 18.729], [-1.603, 19.261, 18.729], [-1.131, 16.848, 18.729], [-0.659, 14.435, 18.729], [-0.186, 12.022, 18.729], [0.286, 9.61, 18.729], [-4.435, 22.478, 18.729], [-3.963, 20.065, 18.729], [-3.491, 17.652, 18.729], [-3.019, 15.24, 18.729], [-2.547, 12.827, 18.729], [-6.795, 23.282, 18.729], [-6.323, 20.869, 18.729], [-5.851, 18.456, 18.729], [-5.379, 16.044, 18.729], [-4.907, 13.631, 18.729], [-9.156, 24.086, 18.729], [-8.684, 21.674, 18.729], [-8.212, 19.261, 18.729], [-7.74, 16.848, 18.729], [-7.267, 14.435, 18.729], [-3.019, 18.993, 20.73], [-2.547, 16.58, 20.73], [-2.075, 14.167, 20.73], [-1.603, 11.754, 20.73], [-1.131, 20.601, 20.73], [-0.659, 18.188, 20.73], [-5.379, 19.797, 20.73], [-4.907, 17.384, 20.73], [-4.435, 14.971, 20.73], [-3.963, 12.559, 20.73], [-3.491, 21.406, 20.73], [-7.74, 20.601, 20.73], [-7.267, 18.188, 20.73], [-6.795, 15.776, 20.73], [-6.323, 13.363, 20.73], [-5.851, 22.21, 20.73], [-0.186, 15.776, 20.73], [0.286, 13.363, 20.73], [-9.156, 16.58, 20.73], [-8.684, 25.427, 20.73], [-8.212, 23.014, 20.73]]}, "structure_relaxed_by_DFT": {"cell_angstrom": [[0.0, 11.26, 0.0], [-9.913, 5.63, 0.0], [0.0, 0.0, 26.23]], "elements": ["Mo", "Mo", "Mo", "Mo", "N", "N", "N", "N", "N", "N", "N", "N", "Mo", "Mo", "Mo", "Mo", "Mo", "Mo", "N", "N", "N", "N", "N", "N", "Mo", "Mo", "Mo", "Mo", "N", "N", "Mo", "Mo", "Mo", "Mo", "Mo", "Mo", "N", "N", "N", "N", "N", "N", "N", "N", "Mo", "Mo", "Mo", "Mo", "N", "N", "N", "N", "N", "N", "Mo", "Mo", "Mo", "Mo", "Mo", "Mo", "Mo", "Mo", "N", "N", "Mo", "Mo", "Mo", "Mo", "N", "N", "N", "N", "N", "N", "N", "N", "Mo", "Mo", "Mo", "Mo", "N", "N", "N", "N", "Mo", "Mo", "N", "N", "Mo", "Mo", "Mo", "Mo", "Mo", "Mo", "N", "N", "Ni", "Ni", "Ni", "Ni", "Ni", "Ni", "Ni", "Ni", "Ni", "Ni", "Ni", "Ni", "Ni", "Ni", "Ni", "Ni", "Ni", "Ni", "Ni", "Ni", "Ni", "Ni", "Ni", "Ni", "Ni", "Ni", "Ni", "Ni", "Ni", "Ni", "Ni", "Ni", "Ni", "Ni", "Ni", "Ni", "Ni", "Ni", "Ni", "Ni", "Ni", "Ni", "Ni", "Ni", "Ni", "Ni", "Ni", "Ni", "Ni", "Ni", "Ni", "Ni", "Ni", "Ni", "Ni", "Ni", "Ni", "Ni", "Ni", "Ni", "Ni", "Ni", "Ni", "Ni", "Ni", "Ni", "Ni", "Ni", "Ni", "Ni", "Ni", "Ni", "Ni", "Ni", "Ni", "Ni", "Ni", "Ni", "Ni", "Ni", "Ni", "Ni", "Ni", "Ni"], "positions_angstrom": [[-7.541, 14.038, 12.431], [-7.388, 8.337, 12.528], [-2.379, 11.204, 12.501], [-2.504, 5.55, 12.396], [-4.079, 4.218, 12.571], [-3.947, 9.952, 12.554], [-5.923, 12.79, 12.589], [-5.764, 7.025, 12.586], [-2.45, 1.47, 13.767], [-2.026, 6.913, 13.686], [-8.131, 15.463, 13.668], [-6.545, 9.754, 13.692], [-7.294, 11.261, 12.535], [-7.401, 5.686, 12.526], [-2.56, 2.86, 12.411], [-2.533, 8.453, 12.473], [-4.855, 2.823, 11.163], [-4.843, 8.473, 11.176], [-6.637, 4.14, 11.171], [-6.629, 9.752, 11.128], [-3.277, 12.56, 11.142], [-3.296, 6.954, 11.132], [-8.99, 12.654, 12.219], [-9.063, 7.075, 12.565], [-9.872, 11.245, 11.179], [-9.892, 5.686, 11.174], [0.012, 2.769, 11.203], [-0.074, 8.494, 11.133], [-0.902, 4.229, 12.396], [-0.911, 9.747, 12.528], [-5.069, 11.282, 11.181], [-5.081, 5.637, 11.186], [-2.573, 2.827, 9.739], [-2.593, 8.452, 9.725], [-7.324, 11.26, 9.77], [-7.345, 5.647, 9.763], [-9.138, 15.54, 9.759], [-9.133, 9.884, 9.765], [-0.769, 1.454, 9.756], [-0.792, 7.078, 9.742], [-5.794, 12.712, 9.739], [-5.784, 7.092, 9.753], [-4.136, 4.267, 9.723], [-4.127, 9.925, 9.749], [-2.41, 11.269, 9.601], [-2.41, 5.639, 9.601], [-7.503, 14.084, 9.601], [-7.503, 8.454, 9.601], [-1.652, 4.091, 8.288], [-1.652, 9.72, 8.288], [-8.261, 12.536, 8.288], [-8.261, 6.906, 8.288], [-3.305, 12.714, 8.288], [-3.305, 7.084, 8.288], [-9.777, 14.084, 8.288], [-9.777, 8.454, 8.288], [-4.957, 5.61, 8.288], [-4.957, 11.239, 8.288], [-4.957, 14.054, 8.288], [-4.957, 8.424, 8.288], [-0.136, 11.269, 8.288], [-0.136, 5.639, 8.288], [-6.608, 4.269, 8.288], [-6.608, 9.899, 8.288], [-7.465, 14.074, 6.882], [-7.465, 8.444, 6.882], [-2.449, 11.259, 6.88], [-2.449, 5.629, 6.88], [-4.073, 4.258, 6.889], [-4.073, 9.887, 6.889], [-5.841, 12.702, 6.888], [-5.841, 7.072, 6.888], [-0.862, 1.497, 6.86], [-0.862, 7.127, 6.86], [-9.052, 15.571, 6.861], [-9.052, 9.941, 6.861], [-7.399, 11.273, 6.649], [-7.399, 5.643, 6.649], [-2.515, 2.829, 6.65], [-2.515, 8.459, 6.65], [-6.488, 4.157, 5.532], [-6.488, 9.786, 5.532], [-8.37, 12.6, 5.5], [-8.37, 6.97, 5.5], [-4.842, 2.771, 5.676], [-4.842, 8.401, 5.676], [-3.426, 12.601, 5.532], [-3.426, 6.971, 5.532], [-0.164, 5.536, 5.665], [-0.164, 11.166, 5.665], [-9.75, 8.351, 5.664], [-9.75, 13.98, 5.664], [-5.072, 11.216, 5.676], [-5.072, 5.586, 5.676], [-1.544, 4.157, 5.5], [-1.544, 9.787, 5.5], [-3.174, 18.969, 14.874], [-2.492, 16.608, 14.888], [-1.997, 14.21, 14.896], [-1.472, 11.7, 14.892], [-1.093, 20.651, 14.524], [-0.624, 18.214, 14.83], [-5.48, 19.834, 14.786], [-5.08, 17.538, 14.284], [-4.351, 15.097, 14.469], [-3.955, 12.546, 14.804], [-3.571, 21.341, 14.546], [-7.931, 20.656, 14.816], [-7.297, 18.191, 14.862], [-6.678, 15.73, 14.771], [-6.212, 13.27, 14.521], [-5.848, 22.237, 14.877], [-0.249, 15.728, 14.208], [0.384, 13.26, 14.399], [-9.109, 16.54, 14.839], [-8.676, 25.389, 14.834], [-8.274, 23.044, 14.842], [-2.539, 20.357, 16.712], [-2.086, 17.94, 16.845], [-1.615, 15.513, 16.806], [-1.117, 13.093, 16.811], [-0.642, 10.659, 16.792], [-0.192, 19.538, 16.769], [-4.892, 21.135, 16.774], [-4.502, 18.729, 16.766], [-4.011, 16.336, 16.688], [-3.508, 13.923, 16.77], [-3.027, 11.474, 16.776], [-7.299, 21.952, 16.816], [-6.835, 19.549, 16.81], [-6.312, 17.112, 16.757], [-5.814, 14.679, 16.702], [-5.371, 23.567, 16.77], [0.256, 17.087, 16.761], [-9.238, 20.321, 16.71], [-8.713, 17.938, 16.767], [-8.186, 15.504, 16.826], [-7.714, 24.351, 16.767], [-2.073, 21.683, 18.754], [-1.601, 19.27, 18.754], [-1.129, 16.857, 18.754], [-0.657, 14.444, 18.754], [-0.184, 12.032, 18.754], [0.288, 9.619, 18.754], [-4.433, 22.487, 18.754], [-3.961, 20.074, 18.754], [-3.489, 17.662, 18.754], [-3.017, 15.249, 18.754], [-2.545, 12.836, 18.754], [-6.793, 23.291, 18.754], [-6.321, 20.878, 18.754], [-5.849, 18.466, 18.754], [-5.377, 16.053, 18.754], [-4.905, 13.64, 18.754], [-9.154, 24.096, 18.754], [-8.682, 21.683, 18.754], [-8.21, 19.27, 18.754], [-7.738, 16.857, 18.754], [-7.265, 14.444, 18.754], [-3.017, 19.002, 20.756], [-2.545, 16.589, 20.756], [-2.073, 14.176, 20.756], [-1.601, 11.764, 20.756], [-1.129, 20.61, 20.756], [-0.657, 18.198, 20.756], [-5.377, 19.806, 20.756], [-4.905, 17.393, 20.756], [-4.433, 14.981, 20.756], [-3.961, 12.568, 20.756], [-3.489, 21.415, 20.756], [-7.738, 20.61, 20.756], [-7.265, 18.198, 20.756], [-6.793, 15.785, 20.756], [-6.321, 13.372, 20.756], [-5.849, 22.219, 20.756], [-0.184, 15.785, 20.756], [0.288, 13.372, 20.756], [-9.154, 16.589, 20.756], [-8.682, 25.436, 20.756], [-8.21, 23.023, 20.756]]}, "run_times": ["search of a film's placings with PET-MAD (180 atoms): 290 s on 16 vCPUs (AMD EPYC).", "r²SCAN+rVV10 relaxation of a slab (180 atoms): 2,872 s on 60 vCPUs (AMD EPYC).", "r²SCAN+rVV10 relaxation of a slab, 4 runs (84 to 96 atoms): 152 to 3,971 s each on 16 vCPUs (Intel Xeon)."]}